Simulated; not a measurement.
{"formula": "LiZnSb", "space_group": "F-43m", "property": "quasiparticle band gap", "method": {"name": "G₀W₀ from r²SCAN, without phonons or spin–orbit coupling, but for the values that name the coupling", "program": "dft", "known_error": "In our tests on 16 semiconductors with heavy atoms, none an oxide, G₀W₀ from r²SCAN missed the measured band gap by 0.2 eV on average without spin–orbit coupling, and by 0.13 with it."}, "notes": ["For the gap with spin–orbit coupling, each band edge is moved as the coupling moves it in r²SCAN.", "The DFT code gives the quasiparticle levels, and our own scripts extrapolate them in plane waves and k-points and interpolate them onto a denser mesh of k-points."], "caution": "The crystal's structure or ground state is in some doubt; see the notes after the results.", "values": {"band_gap_eV": 1.54, "gap_type": "indirect", "valence_top_at": "Γ", "conduction_bottom_at": "X", "least_direct_gap_eV": 1.63, "least_direct_gap_at": "Γ", "numerical_error_eV": 0.07, "quasiparticle_weight_at_valence_top": 0.78, "quasiparticle_weight_at_conduction_bottom": 0.79, "gap_between_the_same_states_in_r²SCAN_eV": 1.24, "gap_between_the_same_states_with_bare_exchange_eV": 5.5, "band_gap_with_spin_orbit_eV": 1.32, "least_direct_gap_with_spin_orbit_eV": 1.42}, "structure": {"cell": {"a": 6.344}, "sites": [["Li", "4a", 0, 0, 0], ["Zn", "4b", 0.5, 0.5, 0.5], ["Sb", "4c", 0.25, 0.25, 0.25]], "relaxed_in": "r²SCAN", "starting_structure": "a calculated one from the Materials Cloud three-dimensional crystals database, as copied in the data set Massive Atomic Diversity"}, "ground_state": {"method": "r²SCAN", "program": "dft", "energy_above_hull_meV_per_atom": 10, "band_gap_eV": 1.23, "band_gap_with_spin_orbit_eV": 1.02, "magnetic_order": "none"}, "notes_on_the_results": {"notes": ["In r²SCAN the conduction-band bottom lies elsewhere, at Γ. G₀W₀ puts the band there 0.09 eV above its own bottom.", "On 343 k-points, with the screening and the empty bands cut off at 100 eV, G₀W₀'s gap is an unconverged 1.40 eV. Extrapolating the mesh, from 128 and 343 points, changes that by +0.02 eV. Extrapolating the basis, by runs with harder PAW files and cutoffs of up to 600 eV on a coarser mesh, changes it by +0.12 eV. The numerical error is about ±0.07 eV, mostly from the basis.", "The remaining notes are on the crystal's structure and ground state.", "The crystal lies 10 meV per atom above another structure of this formula, one from Alexandria in space group F-43m too but with its atoms arranged differently.", "Another structure of this formula, one from the Materials Project in space group P6_3mc, lies 6 meV per atom below the crystal."]}, "run_times": {"this_property": ["G₀W₀@r²SCAN quasiparticle energies with their ground state, 5 runs (3 atoms): from 6 s (2×2×2 k-mesh, 160 bands, 100 eV screening cutoff) to 34 s (7×7×7 k-mesh, 160 bands, 100 eV screening cutoff) on 4 vCPUs (Intel Xeon), summing to 94 s.", "G₀W₀@r²SCAN quasiparticle energies with their ground state (3 atoms, 2×2×2 k-mesh, 2,152 bands, 600 eV screening cutoff): 15 s on 16 vCPUs (AMD EPYC).", "r²SCAN single point with band energies (3 atoms, 5×5×5 k-mesh, bands at 26 k-points): 5 s on 4 vCPUs (Intel Xeon).", "r²SCAN+SOC single point with band energies (3 atoms, 5×5×5 k-mesh, with a search for the band edges over many further k-points): 8 s on 4 vCPUs (Intel Xeon).", "Together these used 11 vCPU-minutes."]}}